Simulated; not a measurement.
{"series": "dissociative adsorption, as the site's atoms change (reaction: SiH₂Cl₂(g) → SiHCl₂* + H*; crystal: Ge; face: (001)-2×1; cover of the other sites: none; site: the two atoms of one dimer)", "what_changes": "the site's atoms", "about": "These values are gathered from the members' own records, and the series may have further members that aren't given here. A pair of members is compared in the methods that have both. The methods disagree on it if two put it in opposite orders, each by more than any stated margin, and it's otherwise too close to tell if one is within that margin. Signs are counted likewise. A percentage is null where the mean size is within the margin. Agreement between methods doesn't show that they're right.", "quantities": [{"quantity": "the barrier from the lowest earlier minimum on the surface to the saddle, in eV", "methods_and_checks": ["Plane-wave PAW DFT on slabs in the DFT code, with no zero-point terms. A learned potential proposed the structures, r²SCAN+rVV10 converged them, and any other method is a single point on those. This sort of step missed our check against measurements. Against 3 measured activation energies of hydrides' and HCl's sticking on Si(001) and Ge(001), with zero-point terms added and the lowest of our mechanisms for each, r²SCAN+rVV10 was off by 0.33 eV on average (98% of their mean size), and too low in each. On the same structures the error was 0.26 eV (77%) in HSE06-D3(BJ), 0.21 eV (62%) in rev-vdW-DF2, 0.19 eV (57%) in RPBE. An apparent activation energy of sticking is only a rough measure of the saddle's energy from the gas. RPBE has no dispersion term, so can put a state that dispersion binds, as it does a large adsorbed molecule, far too high. The methods' agreement is therefore also counted without it."], "members": [{"member": "at the two atoms of one dimer (bare Ge and bare B)", "note": "Its own record lists a doubt. Its path starts with one bond already parted, for which no saddle was located.", "r²SCAN+rVV10": 0.35, "HSE06-D3(BJ)": 0.34, "rev-vdW-DF2": 0.36, "RPBE": 0.45}, {"member": "at the two atoms of one dimer (bare Ge and bare Ga)", "note": "Its own record lists a doubt. Its reaction energy is for the product in which SiHCl₂ goes to the Ga atom and H to the Ge atom, and its other values are for a path on which SiHCl₂ goes to the Ge atom and H to the Ga atom.", "r²SCAN+rVV10": 0.75, "HSE06-D3(BJ)": 0.85, "rev-vdW-DF2": 0.8, "RPBE": 0.52}, {"member": "at the two atoms of one dimer (bare Ge and bare Ge)", "r²SCAN+rVV10": 0.49, "HSE06-D3(BJ)": 0.58, "rev-vdW-DF2": 0.61, "RPBE": 0.58}, {"member": "at the two atoms of one dimer (bare Ge and bare P)", "r²SCAN+rVV10": 0.43, "HSE06-D3(BJ)": 0.43, "rev-vdW-DF2": 0.44, "RPBE": 0.41}, {"member": "at the two atoms of one dimer (bare Ge and bare Si)", "r²SCAN+rVV10": 0.47, "HSE06-D3(BJ)": 0.57, "rev-vdW-DF2": 0.5, "RPBE": 0.26}, {"member": "at the two atoms of one dimer (bare Ge and bare Sn)", "note": "Its own record says why its value may be off, so it's left out here."}], "agreement": {"margin": 0.03, "all methods but RPBE": {"on_each_member's_sign": {"agree": 5, "disagree": 0}, "on_each_pair's_order": {"agree": 9, "disagree": 0, "too_close_to_tell": 1}}, "all methods": {"on_each_member's_sign": {"agree": 5, "disagree": 0}, "on_each_pair's_order": {"agree": 5, "disagree": 4, "too_close_to_tell": 1}}, "HSE06-D3(BJ) against r²SCAN+rVV10": {"on_each_member's_sign": {"agree": 5, "disagree": 0}, "on_each_pair's_order": {"agree": 9, "disagree": 0, "too_close_to_tell": 1}, "mean_difference": 0.056, "mean_absolute_difference_as_percent_of_the_mean_size": 12.0, "mean_absolute_difference_in_changes_between_members_as_percent_of_their_mean_size": 37.2}, "rev-vdW-DF2 against r²SCAN+rVV10": {"on_each_member's_sign": {"agree": 5, "disagree": 0}, "on_each_pair's_order": {"agree": 9, "disagree": 0, "too_close_to_tell": 1}, "mean_difference": 0.044, "mean_absolute_difference_as_percent_of_the_mean_size": 8.8, "mean_absolute_difference_in_changes_between_members_as_percent_of_their_mean_size": 30.2}, "RPBE against r²SCAN+rVV10": {"on_each_member's_sign": {"agree": 5, "disagree": 0}, "on_each_pair's_order": {"agree": 5, "disagree": 4, "too_close_to_tell": 1}, "mean_difference": -0.054, "mean_absolute_difference_as_percent_of_the_mean_size": 26.1, "mean_absolute_difference_in_changes_between_members_as_percent_of_their_mean_size": 111.6}}}, {"quantity": "the largest rise on the whole way from the reactants to the products, any desorption included, in eV", "methods_and_checks": ["Plane-wave PAW DFT on slabs in the DFT code, with no zero-point terms. A learned potential proposed the structures, r²SCAN+rVV10 converged them, and any other method is a single point on those. This sort of step missed our check against measurements. Against 3 measured activation energies of hydrides' and HCl's sticking on Si(001) and Ge(001), with zero-point terms added and the lowest of our mechanisms for each, r²SCAN+rVV10 was off by 0.33 eV on average (98% of their mean size), and too low in each. On the same structures the error was 0.26 eV (77%) in HSE06-D3(BJ), 0.21 eV (62%) in rev-vdW-DF2, 0.19 eV (57%) in RPBE. An apparent activation energy of sticking is only a rough measure of the saddle's energy from the gas. RPBE has no dispersion term, so can put a state that dispersion binds, as it does a large adsorbed molecule, far too high. The methods' agreement is therefore also counted without it."], "members": [{"member": "at the two atoms of one dimer (bare Ge and bare B)", "note": "Its own record lists a doubt. Its path starts with one bond already parted, for which no saddle was located.", "r²SCAN+rVV10": 0.35, "HSE06-D3(BJ)": 0.34, "rev-vdW-DF2": 0.36, "RPBE": 0.45}, {"member": "at the two atoms of one dimer (bare Ge and bare Ga)", "note": "Its own record lists a doubt. Its reaction energy is for the product in which SiHCl₂ goes to the Ga atom and H to the Ge atom, and its other values are for a path on which SiHCl₂ goes to the Ge atom and H to the Ga atom.", "r²SCAN+rVV10": 0.75, "HSE06-D3(BJ)": 0.85, "rev-vdW-DF2": 0.8, "RPBE": 0.85}, {"member": "at the two atoms of one dimer (bare Ge and bare Ge)", "r²SCAN+rVV10": 0.49, "HSE06-D3(BJ)": 0.58, "rev-vdW-DF2": 0.61, "RPBE": 0.73}, {"member": "at the two atoms of one dimer (bare Ge and bare P)", "r²SCAN+rVV10": 0.43, "HSE06-D3(BJ)": 0.43, "rev-vdW-DF2": 0.44, "RPBE": 0.5}, {"member": "at the two atoms of one dimer (bare Ge and bare Si)", "r²SCAN+rVV10": 0.47, "HSE06-D3(BJ)": 0.57, "rev-vdW-DF2": 0.5, "RPBE": 0.67}, {"member": "at the two atoms of one dimer (bare Ge and bare Sn)", "note": "Its own record says why its value may be off, so it's left out here."}], "agreement": {"margin": 0.03, "all methods but RPBE": {"on_each_member's_sign": {"agree": 5, "disagree": 0}, "on_each_pair's_order": {"agree": 9, "disagree": 0, "too_close_to_tell": 1}}, "all methods": {"on_each_member's_sign": {"agree": 5, "disagree": 0}, "on_each_pair's_order": {"agree": 9, "disagree": 0, "too_close_to_tell": 1}}, "HSE06-D3(BJ) against r²SCAN+rVV10": {"on_each_member's_sign": {"agree": 5, "disagree": 0}, "on_each_pair's_order": {"agree": 9, "disagree": 0, "too_close_to_tell": 1}, "mean_difference": 0.056, "mean_absolute_difference_as_percent_of_the_mean_size": 12.0, "mean_absolute_difference_in_changes_between_members_as_percent_of_their_mean_size": 37.2}, "rev-vdW-DF2 against r²SCAN+rVV10": {"on_each_member's_sign": {"agree": 5, "disagree": 0}, "on_each_pair's_order": {"agree": 9, "disagree": 0, "too_close_to_tell": 1}, "mean_difference": 0.044, "mean_absolute_difference_as_percent_of_the_mean_size": 8.8, "mean_absolute_difference_in_changes_between_members_as_percent_of_their_mean_size": 30.2}, "RPBE against r²SCAN+rVV10": {"on_each_member's_sign": {"agree": 5, "disagree": 0}, "on_each_pair's_order": {"agree": 9, "disagree": 0, "too_close_to_tell": 1}, "mean_difference": 0.142, "mean_absolute_difference_as_percent_of_the_mean_size": 28.5, "mean_absolute_difference_in_changes_between_members_as_percent_of_their_mean_size": 51.2}}}, {"quantity": "the saddle's energy from the gas, in eV", "methods_and_checks": ["Plane-wave PAW DFT on slabs in the DFT code, with no zero-point terms. A learned potential proposed the structures, r²SCAN+rVV10 converged them, and any other method is a single point on those. This sort of step missed our check against measurements. Against 3 measured activation energies of hydrides' and HCl's sticking on Si(001) and Ge(001), with zero-point terms added and the lowest of our mechanisms for each, r²SCAN+rVV10 was off by 0.33 eV on average (98% of their mean size), and too low in each. On the same structures the error was 0.26 eV (77%) in HSE06-D3(BJ), 0.21 eV (62%) in rev-vdW-DF2, 0.19 eV (57%) in RPBE. An apparent activation energy of sticking is only a rough measure of the saddle's energy from the gas. RPBE has no dispersion term, so can put a state that dispersion binds, as it does a large adsorbed molecule, far too high. The methods' agreement is therefore also counted without it."], "members": [{"member": "at the two atoms of one dimer (bare Ge and bare B)", "note": "Its own record lists a doubt. Its path starts with one bond already parted, for which no saddle was located.", "r²SCAN+rVV10": -0.45, "HSE06-D3(BJ)": -0.73, "rev-vdW-DF2": -0.36, "RPBE": 0.36}, {"member": "at the two atoms of one dimer (bare Ge and bare Ga)", "note": "Its own record lists a doubt. Its reaction energy is for the product in which SiHCl₂ goes to the Ga atom and H to the Ge atom, and its other values are for a path on which SiHCl₂ goes to the Ge atom and H to the Ga atom.", "r²SCAN+rVV10": 0.18, "HSE06-D3(BJ)": 0.08, "rev-vdW-DF2": 0.32, "RPBE": 0.85}, {"member": "at the two atoms of one dimer (bare Ge and bare Ge)", "r²SCAN+rVV10": 0.05, "HSE06-D3(BJ)": -0.01, "rev-vdW-DF2": 0.21, "RPBE": 0.73}, {"member": "at the two atoms of one dimer (bare Ge and bare P)", "note": "The program warned of one of its states in HSE06-D3(BJ).", "r²SCAN+rVV10": -0.07, "HSE06-D3(BJ)": -0.26, "rev-vdW-DF2": 0.0, "RPBE": 0.5}, {"member": "at the two atoms of one dimer (bare Ge and bare Si)", "r²SCAN+rVV10": -0.06, "HSE06-D3(BJ)": -0.15, "rev-vdW-DF2": 0.07, "RPBE": 0.67}, {"member": "at the two atoms of one dimer (bare Ge and bare Sn)", "note": "Its own record says why its value may be off, so it's left out here."}], "agreement": {"margin": 0.03, "all methods but RPBE": {"on_each_member's_sign": {"agree": 2, "disagree": 1, "too_close_to_tell": 2}, "on_each_pair's_order": {"agree": 9, "disagree": 0, "too_close_to_tell": 1}}, "all methods": {"on_each_member's_sign": {"agree": 1, "disagree": 3, "too_close_to_tell": 1}, "on_each_pair's_order": {"agree": 9, "disagree": 0, "too_close_to_tell": 1}}, "HSE06-D3(BJ) against r²SCAN+rVV10": {"on_each_member's_sign": {"agree": 4, "disagree": 0, "too_close_to_tell": 1}, "on_each_pair's_order": {"agree": 9, "disagree": 0, "too_close_to_tell": 1}, "mean_difference": -0.144, "mean_absolute_difference_as_percent_of_the_mean_size": 88.9, "mean_absolute_difference_in_changes_between_members_as_percent_of_their_mean_size": 39.1}, "rev-vdW-DF2 against r²SCAN+rVV10": {"on_each_member's_sign": {"agree": 3, "disagree": 1, "too_close_to_tell": 1}, "on_each_pair's_order": {"agree": 9, "disagree": 0, "too_close_to_tell": 1}, "mean_difference": 0.118, "mean_absolute_difference_as_percent_of_the_mean_size": 72.8, "mean_absolute_difference_in_changes_between_members_as_percent_of_their_mean_size": 16.7}, "RPBE against r²SCAN+rVV10": {"on_each_member's_sign": {"agree": 2, "disagree": 3}, "on_each_pair's_order": {"agree": 9, "disagree": 0, "too_close_to_tell": 1}, "mean_difference": 0.692, "mean_absolute_difference_as_percent_of_the_mean_size": 427.2, "mean_absolute_difference_in_changes_between_members_as_percent_of_their_mean_size": 39.1}}}, {"quantity": "the reaction energy, in eV", "methods_and_checks": ["Plane-wave PAW DFT on slabs in the DFT code, with no zero-point terms. A learned potential proposed the structures, r²SCAN+rVV10 converged them, and any other method is a single point on those. This sort of step missed our check against measurements. Against 3 measured activation energies of hydrides' and HCl's sticking on Si(001) and Ge(001), with zero-point terms added and the lowest of our mechanisms for each, r²SCAN+rVV10 was off by 0.33 eV on average (98% of their mean size), and too low in each. On the same structures the error was 0.26 eV (77%) in HSE06-D3(BJ), 0.21 eV (62%) in rev-vdW-DF2, 0.19 eV (57%) in RPBE. An apparent activation energy of sticking is only a rough measure of the saddle's energy from the gas. RPBE has no dispersion term, so can put a state that dispersion binds, as it does a large adsorbed molecule, far too high. The methods' agreement is therefore also counted without it."], "members": [{"member": "at the two atoms of one dimer (bare Ge and bare B)", "note": "Its own record lists a doubt.", "r²SCAN+rVV10": -2.07, "HSE06-D3(BJ)": -2.33, "rev-vdW-DF2": -1.81, "RPBE": -1.06}, {"member": "at the two atoms of one dimer (bare Ge and bare Ga)", "note": "Its own record lists a doubt. Its reaction energy is for the product in which SiHCl₂ goes to the Ga atom and H to the Ge atom, and its other values are for a path on which SiHCl₂ goes to the Ge atom and H to the Ga atom.", "r²SCAN+rVV10": -1.27, "HSE06-D3(BJ)": -1.43, "rev-vdW-DF2": -1.0, "RPBE": -0.37}, {"member": "at the two atoms of one dimer (bare Ge and bare Ge)", "note": "In RPBE another of its products lies lower.", "r²SCAN+rVV10": -1.76, "HSE06-D3(BJ)": -1.89, "rev-vdW-DF2": -1.39, "RPBE": -0.77}, {"member": "at the two atoms of one dimer (bare Ge and bare P)", "note": "The program warned of one of its states in HSE06-D3(BJ).", "r²SCAN+rVV10": -1.52, "HSE06-D3(BJ)": -1.75, "rev-vdW-DF2": -1.3, "RPBE": -0.65}, {"member": "at the two atoms of one dimer (bare Ge and bare Si)", "r²SCAN+rVV10": -2.07, "HSE06-D3(BJ)": -2.2, "rev-vdW-DF2": -1.72, "RPBE": -1.07}, {"member": "at the two atoms of one dimer (bare Ge and bare Sn)", "note": "Its own record lists a doubt. Its reaction energy is for the product in which SiHCl₂ goes to the Sn atom and H to the Ge atom, and its other values are for a path on which SiHCl₂ goes to the Ge atom and H to the Sn atom.", "r²SCAN+rVV10": -1.38, "HSE06-D3(BJ)": -1.53, "rev-vdW-DF2": -1.03, "RPBE": -0.44}], "agreement": {"margin": 0.03, "all methods but RPBE": {"on_each_member's_sign": {"agree": 6, "disagree": 0}, "on_each_pair's_order": {"agree": 13, "disagree": 0, "too_close_to_tell": 2}}, "all methods": {"on_each_member's_sign": {"agree": 6, "disagree": 0}, "on_each_pair's_order": {"agree": 13, "disagree": 0, "too_close_to_tell": 2}}, "HSE06-D3(BJ) against r²SCAN+rVV10": {"on_each_member's_sign": {"agree": 6, "disagree": 0}, "on_each_pair's_order": {"agree": 14, "disagree": 0, "too_close_to_tell": 1}, "mean_difference": -0.177, "mean_absolute_difference_as_percent_of_the_mean_size": 10.5, "mean_absolute_difference_in_changes_between_members_as_percent_of_their_mean_size": 15.2}, "rev-vdW-DF2 against r²SCAN+rVV10": {"on_each_member's_sign": {"agree": 6, "disagree": 0}, "on_each_pair's_order": {"agree": 13, "disagree": 0, "too_close_to_tell": 2}, "mean_difference": 0.303, "mean_absolute_difference_as_percent_of_the_mean_size": 18.1, "mean_absolute_difference_in_changes_between_members_as_percent_of_their_mean_size": 17.4}, "RPBE against r²SCAN+rVV10": {"on_each_member's_sign": {"agree": 6, "disagree": 0}, "on_each_pair's_order": {"agree": 14, "disagree": 0, "too_close_to_tell": 1}, "mean_difference": 0.952, "mean_absolute_difference_as_percent_of_the_mean_size": 56.7, "mean_absolute_difference_in_changes_between_members_as_percent_of_their_mean_size": 16.6}}}, {"quantity": "the adsorption energy, in eV", "methods_and_checks": ["Plane-wave PAW DFT on slabs in the DFT code, with no zero-point terms. A learned potential proposed the structures, r²SCAN+rVV10 converged them, and any other method is a single point on those. This sort of step missed our check against measurements. Against 3 measured activation energies of hydrides' and HCl's sticking on Si(001) and Ge(001), with zero-point terms added and the lowest of our mechanisms for each, r²SCAN+rVV10 was off by 0.33 eV on average (98% of their mean size), and too low in each. On the same structures the error was 0.26 eV (77%) in HSE06-D3(BJ), 0.21 eV (62%) in rev-vdW-DF2, 0.19 eV (57%) in RPBE. An apparent activation energy of sticking is only a rough measure of the saddle's energy from the gas. RPBE has no dispersion term, so can put a state that dispersion binds, as it does a large adsorbed molecule, far too high. The methods' agreement is therefore also counted without it."], "members": [{"member": "at the two atoms of one dimer (bare Ge and bare Ga)", "note": "Its own record lists a doubt. Its reaction energy is for the product in which SiHCl₂ goes to the Ga atom and H to the Ge atom, and its other values are for a path on which SiHCl₂ goes to the Ge atom and H to the Ga atom.", "r²SCAN+rVV10": -0.56, "HSE06-D3(BJ)": -0.77, "rev-vdW-DF2": -0.48, "RPBE": 0.33}, {"member": "at the two atoms of one dimer (bare Ge and bare Ge)", "r²SCAN+rVV10": -0.44, "HSE06-D3(BJ)": -0.59, "rev-vdW-DF2": -0.4, "RPBE": 0.15}, {"member": "at the two atoms of one dimer (bare Ge and bare P)", "note": "The program warned of one of its states in HSE06-D3(BJ).", "r²SCAN+rVV10": -0.5, "HSE06-D3(BJ)": -0.69, "rev-vdW-DF2": -0.44, "RPBE": 0.08}, {"member": "at the two atoms of one dimer (bare Ge and bare Si)", "r²SCAN+rVV10": -0.53, "HSE06-D3(BJ)": -0.71, "rev-vdW-DF2": -0.43, "RPBE": 0.4}, {"member": "at the two atoms of one dimer (bare Ge and bare Sn)", "note": "Its own record lists a doubt. Its reaction energy is for the product in which SiHCl₂ goes to the Sn atom and H to the Ge atom, and its other values are for a path on which SiHCl₂ goes to the Ge atom and H to the Sn atom.", "r²SCAN+rVV10": -0.39, "HSE06-D3(BJ)": -0.56, "rev-vdW-DF2": -0.32, "RPBE": 0.33}], "agreement": {"margin": 0.03, "all methods but RPBE": {"on_each_member's_sign": {"agree": 5, "disagree": 0}, "on_each_pair's_order": {"agree": 6, "disagree": 0, "too_close_to_tell": 4}}, "all methods": {"on_each_member's_sign": {"agree": 0, "disagree": 5}, "on_each_pair's_order": {"agree": 2, "disagree": 4, "too_close_to_tell": 4}}, "HSE06-D3(BJ) against r²SCAN+rVV10": {"on_each_member's_sign": {"agree": 5, "disagree": 0}, "on_each_pair's_order": {"agree": 7, "disagree": 0, "too_close_to_tell": 3}, "mean_difference": -0.18, "mean_absolute_difference_as_percent_of_the_mean_size": 37.2, "mean_absolute_difference_in_changes_between_members_as_percent_of_their_mean_size": 32.6}, "rev-vdW-DF2 against r²SCAN+rVV10": {"on_each_member's_sign": {"agree": 5, "disagree": 0}, "on_each_pair's_order": {"agree": 7, "disagree": 0, "too_close_to_tell": 3}, "mean_difference": 0.07, "mean_absolute_difference_as_percent_of_the_mean_size": 14.5, "mean_absolute_difference_in_changes_between_members_as_percent_of_their_mean_size": 32.6}, "RPBE against r²SCAN+rVV10": {"on_each_member's_sign": {"agree": 0, "disagree": 5}, "on_each_pair's_order": {"agree": 3, "disagree": 4, "too_close_to_tell": 3}, "mean_difference": 0.742, "mean_absolute_difference_as_percent_of_the_mean_size": 153.3, "mean_absolute_difference_in_changes_between_members_as_percent_of_their_mean_size": 232.6}}}]}